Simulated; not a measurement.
{"formula": "MoO2F2", "space_group": "Pmc2_1", "property": "relaxed structure and formation energy", "method": {"name": "r²SCAN+rVV10", "program": "dft", "known_error": "On layered crystals in our tests, it missed measured formation enthalpies by 0.08 eV per atom and volumes by 1.9% on average; but in 131 F-rich crystals, r²SCAN+rVV10, mostly without a U, made every volume smaller than the measured one, by 6% on average. Its competing phases and elements may have used any of our builds. Put on one zero, their energies agreed within 0.13 meV per atom in nine of ten, but about one magnetic run in fifty ended in another state."}, "notes": ["A learned potential took the relaxation's first steps, and DFT finished it. No distortion of lower symmetry was looked for, except any that an order of spins or orbitals brings, so the crystal may be unstable against one.", "The hull is built from a list of measured and predicted phases of these elements, in the same method. Most of those were relaxed by a learned potential and then loosely by DFT, which in a few left the potential's cell as it was.", "In our tests the cohesive energies of 22 transition metals missed by 0.4 eV per atom on average, and a compound carries its elements' errors in proportion.", "A label such as O1 counts that element's sites, in the structure's order.", "The formation energy is relative to bcc Mo, O₂ molecules and F₂ molecules.", "In a wide-gap oxide of Ti, V, Nb, Ta, Mo or W, the gap in r²SCAN+rVV10 is typically 0 to 15% below the measured edge of absorption, by our tests."], "caution": "Some of these results are doubtful; see the notes after them.", "values": {"formation_energy_eV_per_atom": -2.387, "energy_above_hull_meV_per_atom": 61, "cohesive_energy_eV_per_atom": 5.08, "band_gap_eV": 3.04, "gap_is_direct": false, "least_direct_gap_eV": 3.62, "density_g_per_cm3": 2.81, "volume_Å3_per_atom": 19.61, "magnetic_order": "none", "dimensions_of_bonding": 2, "is_polar": true, "nearest_neighbours_Å": {"Mo–O": 1.71, "Mo–F": 1.84}, "neighbours": {"Mo": "4 O (2 at 1.71 to 1.72 and 2 at 2.21 to 2.25 Å) and 2 F at 1.84 Å [MoO₄F₂ octahedron, uneven bonds, angles 78 to 103°]", "O1": "2 Mo at 1.72 and 2.21 Å (180° apart)", "O2": "2 Mo at 1.71 and 2.25 Å (169° apart)", "F": "1 Mo at 1.84 Å"}, "shortest_distances_of_other_pairs_Å": {"Mo–Mo": 3.93}, "lowest_mixture_of_other_formulas": [{"formula": "MoOF4", "space_group": "P2_1/c", "share_of_atoms": 0.6, "formation_energy_eV_per_atom": -2.635, "structure_is_from": "the Materials Project"}, {"formula": "MoO3", "space_group": "P2_1/c", "share_of_atoms": 0.4, "formation_energy_eV_per_atom": -2.093, "structure_is_from": "the Materials Project"}], "energy_above_that_mixture_meV_per_atom": 31}, "measured": ["Measured on MoF2O2 (phase not stated): density 3.49 g/cm³ (298 K).", "Measured on MoO2F2 (phase not stated): density 3.494 g/cm³ (298 K).", "Measured on MoO2F2 (phase not stated): density 3.5 g/cm³.", "Measured on MoO2F2 (phase not stated): formation enthalpy -1200 kJ/mol (298 K)."], "structure": {"cell": {"a": 6.38, "b": 3.944, "c": 7.793}, "sites": [["Mo", "2a", 0, 0.0614, 0], ["O", "2a", 0, 0.0063, 0.219], ["O", "2a", 0, 0.4935, 0.9765], ["F", "4c", 0.278, 0.0289, 0.4558]], "relaxed_in": "r²SCAN+rVV10", "before_relaxation": {"source": "a calculated one from the Alexandria database", "space_group": "Pmc2_1", "cell": {"a": 6.548, "b": 3.994, "c": 7.901}, "sites": [["Mo", "2a", 0, 0.0567, 0], ["O", "2a", 0, 0.0068, 0.2208], ["O", "2a", 0, 0.4924, 0.9772], ["F", "4c", 0.2785, 0.0271, 0.4595]]}}, "notes_on_the_results": {"notes": ["In a separate calculation of its elastic constants at 0 K, a strain lowered the structure's energy, so it came out mechanically unstable. These values are for it undistorted.", "Through its 4 O and 2 F, Mo shares corners with 4 Mo (Mo–O–Mo 169 to 180°).", "The strongest bonds, judged by their lengths, form layers, and the shortest contact between those is F–F at 2.83 Å.", "The crystal lies 61 meV per atom above another structure of this formula, one from Alexandria in space group Cmcm. That structure has a formation energy of −2.448 eV per atom and 12.6 Å³ per atom, and is listed with 10 atoms in its primitive cell. On its own mesh of k-points, that structure's gap is 3.4 eV in r²SCAN+rVV10.", "The MoO₃ in the mixture lies 22 meV per atom below a measured form, which is in space group Pnma (COD 9014987).", "No moments survive from a start with parallel spins.", "The band gap is indirect, from the zone-boundary point k = (0.5, 0.5, 0) to a point near k = (0, 0.05, 0). The least direct gap lies at the zone-boundary point k = (0.5, 0.5, 0). Here k is in the reciprocal axes of the conventional cell."]}, "run_times": {"relaxation_and_ground_state": ["The learned potential PET-MAD, first guess at the structure, which DFT may not use (10 atoms): 15 s on 4 vCPUs (AMD EPYC).", "r²SCAN+rVV10 single point (10 atoms, 54 k-points, spin-polarised): 13 s on 4 vCPUs (AMD EPYC).", "r²SCAN+rVV10 relaxation (10 atoms, 54 k-points, 8 steps): 22 s on 4 vCPUs (AMD EPYC).", "r²SCAN+rVV10 relaxation (10 atoms, 200 k-points, 2 steps): 9 s on 16 vCPUs (AMD EPYC).", "r²SCAN+rVV10 single point with band energies (10 atoms, 54 k-points, bands at 87 k-points): 9 s on 16 vCPUs (AMD EPYC).", "r²SCAN+rVV10 single point with band energies, 2 runs (10 atoms, 54 k-points): 11 s (bands at 16 k-points) and 14 s (bands at 18 k-points) on 4 vCPUs (AMD EPYC).", "Together these used 9.8 vCPU-minutes."]}}